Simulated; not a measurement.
{"formula": "SrLaY2Se4", "space_group": "P2/m", "property": "Bader charges", "method": {"name": "r²SCAN+rVV10, with Bader's analysis of the density", "program": "our DFT code", "known_error": "In our tests on over 100 crystals, our DFT code's and VASP's mean charges of an element differed by 0.01 e in the median, and by about 0.3 e at most, in perchlorates, where our DFT code's match a calculation with all the electrons."}, "notes": ["A Bader charge is not an oxidation state: in a salt it's usually smaller, and in an alloy it also counts how the atoms share the space.", "Our own script averages the atoms' charges, and gives any maximum of the density on a bond between two like atoms of a non-metal or metalloid to those atoms.", "Electrons between the atoms, as in an electride, count as an atom's unless the density has a maximum there."], "values": {"mean_charges_e": {"Sr": 1.39, "La": 1.48, "Y": 1.75, "Se": -1.59}, "mean_basin_volumes_Å3": {"Sr": 18.6, "La": 23.9, "Y": 16.3, "Se": 33.4}}, "structure": {"cell": {"a": 7.26, "b": 4.163, "c": 7.299, "beta": 109.07}, "sites": [["Sr", "1a", 0, 0, 0], ["La", "1e", 0.5, 0.5, 0], ["Y", "1f", 0, 0.5, 0.5], ["Y", "1g", 0.5, 0, 0.5], ["Se", "2m", 0.2429, 0, 0.7317], ["Se", "2n", 0.2558, 0.5, 0.2683]], "relaxed_in": "r²SCAN+rVV10", "starting_structure": "a calculated one from the Alexandria database"}, "ground_state": {"method": "r²SCAN+rVV10", "program": "our DFT code", "energy_above_hull_meV_per_atom": 23, "magnetic_order": "none"}, "run_times": {"this_property": ["Our DFT code, r²SCAN+rVV10 single point with Bader charges (8 atoms, 420 k-points): 17 s on 16 vCPUs (AMD EPYC)."]}}